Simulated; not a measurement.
{"film": "amorphous In–Zn oxide (In:Zn = 1:2)", "defect": "an added O₂ molecule", "series": "O₂ molecules in amorphous In–Zn oxide (In:Zn = 1:2), from site to site", "method": "Plane-wave PAW DFT in our DFT code, at the one k-point (¼, ¼, ¼) and at the film's own fixed lattice. r²SCAN found the structures, with the middle of a smooth cutoff at 330 eV in the searches and then at 540 eV. HSE06, DD-PBE0 and HISS are single points at those structures, at 510 eV. DD-PBE0 has 1/ε∞ = 0.249 of exact exchange, by the film's calculated ε∞, and HISS is a double range-separated hybrid. An even number of electrons was relaxed without spin, and then tested for a lower magnetic state in r²SCAN, but not in the hybrids. \"HSE06, relaxed\" is no single point, but has each structure converged again in HSE06. At each charge DFT relaxed starting structures about the site. Where a first round of those gave a form of the wanted sort, with an even number of electrons, a learned potential proposed more. The lowest form of that sort was taken, which needn't be the lowest in the cell. Where hops were searched, it then settled, step by step, into any lower minimum that it reaches with its charge kept, either over less than 0.2 eV or, if that minimum is no hop away, by a way no higher than its lowest hop. The film wasn't annealed about it. The two added O stay bonded: as a molecule at 0, a superoxide at −1 and a peroxide at −2. Unlike other even forms, the molecule was relaxed with spin, as a triplet, and has to keep at least 1.4 of its spin of 2 on its own atoms. Two separate added O may lie lower, and so may the charge −4, as two oxide ions. The first starts lay within about 3.5 Å of the chosen O, and were followed wherever they relaxed to. No dispersion correction was added, which would lower a molecule's energy in the film. Its turning and rattling are treated as harmonic vibrations, which is crude in a wide void. A hop moves the defect by over 1.5 Å, or changes which anions are bonded to each other. It keeps its charge all the way, and in r²SCAN has a barrier back of at least 0.15 eV. Ways on which the charge leaves for a band weren't aimed at, and don't count. A hop may only cross the void that it's in, and leaving that can take several times as much, so the lowest doesn't show how mobile it is. It starts beside its cell's widest void, so the barriers to leaving that are probably higher than those between narrower places. Only the triplet's moves to other voids were aimed at, and at most sites only to those in which the molecule has at least 1.6 of its spin. That shuts out narrow voids, and any where it shares its spin with the film's O. A way counts if it keeps 1.4 at every minimum, though it may have less at a saddle. Splitting, or bonding to the film's O as a singlet, may be easier. A hop's barrier is r²SCAN's highest saddle over the start, with no zero-point energy or correction for images. Where it has several, those within 0.1 eV of that one were tested too, and some lower ones, as where its prefactor is large. Its rate adds the waiting time over any of them that lengthens the wait by a quarter or more in some method. An untested one may still be the slowest. A rate is along that one way, and counts no time in any minimum but the start. A hop's end may fall further. A single hop may be undone, so these aren't the activation energies of diffusion. Climbing-image nudged elastic bands (NEBs) ran towards the likeliest neighbouring minima. A saddle was sought at each hump, and any that converged was relaxed down both sides, until saddles, or NEBs with no hump, joined the two ends, or a few rounds had run. The lowest hops found are given, with each sort of end in turn. Rates are from harmonic transition-state theory with quantum modes and no thermal expansion, times Skodje and Truhlar's tunnelling factor for a parabolic barrier. A prefactor is one saddle's rate divided by exp(−barrier/kT), so it includes the zero-point energy, which the barrier leaves out. Every method's rate has r²SCAN's prefactor, in which any other mode within 15 cm⁻¹ of zero counts as 15. The modes are the whole cell's, at the lower cutoff. Structures and charges are r²SCAN's. A way that was still unjoined after a few rounds of NEBs was dropped, unless those put it under every joined hop, in which case more were run. In, Ga and Zn count as bonded to O, F or N within 2.65, 2.35 and 2.5 Å, and to Cl within 0.35 more. Two anions are bonded within 2.1 Å, or 2.3 with Cl. A metal's count of O leaves out an added O₂. Its bond to O is broken or made if it passes that length by 0.15 Å on both sides.", "film's_making": "The film is modelled by 7 cubic, periodic and stoichiometric cells of 156 atoms, with no surface and no hydrogen of their own. A learned potential cooled each from a melt, at 10 K/ps from 1,900 to 700 K, at no pressure. 1 more of this film's cells was dropped for beginning to crystallise. r²SCAN relaxed the cells to zero pressure, though a cube keeps a shear stress of about 1 GPa, and aged them: it put a vacancy (neutral, and +2) or a proton at each O, or a hydride beside each metal atom, relaxed, undid that and relaxed again, and kept any form that was over 0.04 eV lower with no O–O or metal–metal bond. A wider search can still find lower ones. A sputtered or ALD film isn't made so, and its structure may differ.", "known_errors": "At 14 sites of seven such defects in two compositions, r²SCAN's search was repeated with about twice the starts and paths. Two, of F and Cl in an O's place, found lower starts and hadn't ended. Of the others' 14 lowest barriers, eight stayed within 0.05 eV, and six fell, by 3 to 23%, so a lower hop is often missed. Converged again in cells four times as large, in r²SCAN at the lower cutoff, 13 barriers moved by 0.06 eV (root mean square; 4% of their mean), and one of them by about 20%. Another, which moves 26 atoms, didn't converge there. At the same structures, 94 r²SCAN barriers, none of them O₂'s, differed in VASP by 0.05 eV (root mean square; 4% of their mean), and the oxide ion's by 9%. Against the RPA at the same structures, 131 barriers of F, Cl, N₂ and the oxide ion differed by 8% in r²SCAN, 4% in HSE06, 5% in DD-PBE0 and 14% in HISS (root mean squares, over their mean of 1.3 eV). These defects' prefactors weren't tested, and nor was the harmonic approximation.", "lab_check": "We know of no measured barrier or rate that is surely this defect's, so these values are unchecked.", "cell": {"atoms": "In24 Zn48 O84", "side_Å": 12.48, "film's_density_g/cm³": 6.17}, "site": "cell 5, site 106, an O that was chosen beside its cell's widest void", "charges": [{"charge": "0", "start": {"it_is": "a triplet O₂ molecule", "bonds": ["O–O at 1.235 Å"], "its_anions": [{"atom": "O", "its_metals_(and_how_many_O_each_has)": "Zn at 2.44 Å (4 O)", "Bader_charge_e": -0.12, "spin": 0.83}, {"atom": "O", "its_metals_(and_how_many_O_each_has)": "Zn at 2.21 Å (4 O), Zn at 2.38 Å (4 O)", "Bader_charge_e": -0.19, "spin": 0.74}]}, "other_charges'_lowest_forms,_with_electrons_at_the_conduction_edge": {"−1": {"away_Å": 5.7, "over_this_start,_with_that_move_but_no_barrier_eV": {"r²SCAN": -0.54, "HSE06": -0.98, "DD-PBE0": -1.29, "HISS": -1.65, "HSE06, relaxed": -0.94}}, "−2": {"away_Å": 5.7, "over_this_start,_with_that_move_but_no_barrier_eV": {"r²SCAN": -0.31, "HSE06": -0.96, "DD-PBE0": -1.57, "HISS": -2.15, "HSE06, relaxed": -0.94}}}, "search": "12 relaxations at neighbouring places, 13 NEBs and 13 saddles, some of which may be the same", "hops": [{"hop": "O₂ moves to another place", "its_move_Å": 5.87, "saddles_on_the_way": 1, "film's_change": {"furthest_move": "O by 6.23 Å", "move_over_0.5_Å": "3 O and 1 Zn", "bonds_broken": "2 Zn–O", "bonds_made": "1 Zn–O"}, "saddle": {"its_unstable_mode_moves_most": "O", "bonds": ["O–O at 1.272 Å"], "its_anions": [{"atom": "O", "its_metals_(and_how_many_O_each_has)": "Zn at 2.27 Å (3 O)", "Bader_charge_e": -0.16, "spin": 0.79}, {"atom": "O", "its_metals_(and_how_many_O_each_has)": "Zn at 2.21 Å (4 O), Zn at 2.25 Å (3 O), Zn at 2.32 Å (4 O)", "Bader_charge_e": -0.26, "spin": 0.64}], "moving_O's_metals": "Zn at 2.21 Å (4 O), Zn at 2.25 Å (3 O), Zn at 2.32 Å (4 O)", "atoms_within_3.5_Å_of_the_moving_O_xyz": "O 0.00 0.00 0.00; O 0.76 0.59 0.83; Zn 0.65 0.44 -2.06; Zn -0.96 2.00 0.37; O 1.14 -1.62 -1.19; Zn 0.49 -2.18 0.61; O 0.22 -1.02 2.27; O 0.26 2.22 -1.12; O -2.33 0.89 1.15; In -1.34 0.25 2.90; O 3.37 -0.22 0.43; O -0.93 0.82 -3.18", "imaginary_wavenumber_cm⁻¹": 96}, "end": {"it_is": "a triplet O₂ molecule", "bonds": ["O–O at 1.219 Å"], "its_anions": [{"atom": "O", "its_metals_(and_how_many_O_each_has)": "In at 2.38 Å (4 O)", "Bader_charge_e": -0.11, "spin": 0.84}, {"atom": "O", "its_metals_(and_how_many_O_each_has)": "In at 2.57 Å (5 O)", "Bader_charge_e": -0.1, "spin": 0.83}]}, "end_over_the_start_eV": {"r²SCAN": 0.09, "HSE06": -0.04, "DD-PBE0": -0.05, "HISS": -0.16, "HSE06, relaxed": 0.02}, "barrier_eV": {"r²SCAN": 2.54, "HSE06": 2.62, "DD-PBE0": 2.62, "HISS": 2.73, "HSE06, relaxed": 2.64}, "barrier's_range_across_methods": {"eV": 0.19, "percent_of_their_mean": 7}, "zero-point_change_eV": -0.01, "rates": {"100 °C": {"prefactor_THz": 21.0, "log10_of_the_rate_per_second": {"r²SCAN": -21.0, "HSE06": -22.1, "DD-PBE0": -22.1, "HISS": -23.6, "HSE06, relaxed": -22.4}, "range_in_decades": 2.6}, "250 °C": {"prefactor_THz": 21.0, "log10_of_the_rate_per_second": {"r²SCAN": -11.1, "HSE06": -11.9, "DD-PBE0": -11.9, "HISS": -13.0, "HSE06, relaxed": -12.1}, "range_in_decades": 1.9}, "400 °C": {"prefactor_THz": 22.0, "log10_of_the_rate_per_second": {"r²SCAN": -5.7, "HSE06": -6.3, "DD-PBE0": -6.3, "HISS": -7.1, "HSE06, relaxed": -6.5}, "range_in_decades": 1.5}}}], "notes": ["r²SCAN's search found a way at about 2.23 eV on which its charge or spin doesn't stay in place, and which isn't counted.", "In r²SCAN, HSE06, DD-PBE0, HISS and relaxed HSE06, another charge's lowest form lies under the top of every hop that was found, so it may sooner change its charge in a film that has free electrons. Doing so in place may take more."]}], "note_on_the_runs": "A run of rough relaxations has up to four, with the time of all and the steps of the longest.", "run_times": ["rough r²SCAN relaxations of a search, in our DFT code, 3 runs (158 atoms): 983 to 1,284 s each on 8 vCPUs (AMD EPYC).", "rough r²SCAN bands, with their saddles and descents, in our DFT code, 13 runs (158 atoms): 463 to 6,605 s each on 8 vCPUs (AMD EPYC, Intel Xeon).", "r²SCAN saddle search and single point, in our DFT code (158 atoms): 536 s on 16 vCPUs (AMD EPYC).", "single points in HSE06, DD-PBE0, HISS, with the search for lower states, in our DFT code, 2 runs (158 atoms): 159 to 211 s each on one H100.", "HSE06 saddle search and single point, in our DFT code (158 atoms): 70 s on one H100.", "r²SCAN relaxation and single point, in our DFT code (158 atoms): 606 s on 16 vCPUs (AMD EPYC).", "HSE06 relaxation and single point, in our DFT code (158 atoms): 75 s on one H100.", "the whole cell's rough r²SCAN force constants, by finite differences, in our DFT code, 2 runs (158 atoms): 260 to 310 s each on one H100."]}